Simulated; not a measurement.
{"formula": "Ba3In2As4", "space_group": "C2/m", "property": "relaxed structure and formation energy", "method": {"name": "r²SCAN+rVV10", "program": "dft"}, "notes": ["A learned potential took the relaxation's first steps, and DFT finished it. No distortion of lower symmetry was looked for, except any that an order of spins or orbitals brings, so the crystal may be unstable against one.", "The hull is built from a list of measured and predicted phases of these elements, in the same method. Most of those were relaxed by a learned potential and then loosely by DFT, which in a few left the potential's cell as it was.", "A label such as Ba1 counts that element's sites, in the structure's order.", "The formation energy is relative to bcc Ba, fcc In and grey As."], "caution": "Some of these results are doubtful; see the notes after them.", "values": {"formation_energy_eV_per_atom": -1.048, "energy_above_hull_meV_per_atom": 33, "cohesive_energy_eV_per_atom": 3.74, "band_gap_eV": 0.21, "gap_is_direct": false, "least_direct_gap_eV": 0.45, "density_g_per_cm3": 5.57, "volume_Å3_per_atom": 31.17, "magnetic_order": "none", "dimensions_of_bonding": 3, "is_polar": false, "nearest_neighbours_Å": {"In–As": 2.58, "Ba–As": 3.21}, "neighbours": {"Ba1": "6 As (4 at 3.25 and 2 at 3.53 Å) [BaAs₆ octahedron, angles 86 to 94°]", "Ba2": "7 As (3 at 3.21 to 3.22 and 4 at 3.66 to 3.83 Å)", "In": "4 As (1 at 2.58, 1 at 2.78 and 2 at 2.79 Å) [InAs₄ tetrahedron, angles 104 to 118°]", "As1": "3 In (1 at 2.78 and 2 at 2.79 Å) and 5 Ba (1 at 3.53, 2 at 3.66 and 2 at 3.83 Å)", "As2": "1 In at 2.58 Å and 5 Ba (1 at 3.21, 2 at 3.22 and 2 at 3.25 Å)"}, "shortest_distances_of_other_pairs_Å": {"In–In": 3.44, "Ba–In": 3.75}, "lowest_mixture_of_other_formulas": [{"formula": "Ba5In2As6", "space_group": "Pbam", "share_of_atoms": 0.722, "formation_energy_eV_per_atom": -1.156, "structure_is_by_analogy": true}, {"formula": "BaIn2As2", "space_group": "P2_1/m", "share_of_atoms": 0.278, "formation_energy_eV_per_atom": -0.805, "structure_is_by_analogy": true}], "energy_above_that_mixture_meV_per_atom": 11}, "structure": {"cell": {"a": 14.966, "b": 4.447, "c": 10.141, "beta": 123.74}, "sites": [["Ba", "2a", 0, 0, 0], ["Ba", "4i", 0.3702, 0, 0.2627], ["In", "4i", 0.3161, 0, 0.6547], ["As", "4i", 0.1006, 0, 0.4075], ["As", "4i", 0.3162, 0, 0.9091]], "relaxed_in": "r²SCAN+rVV10", "before_relaxation": {"source": "a calculated one from the Alexandria database", "space_group": "C2/m", "cell": {"a": 15.144, "b": 4.525, "c": 10.371, "beta": 124.16}, "sites": [["Ba", "2a", 0, 0, 0], ["Ba", "4i", 0.3699, 0, 0.2574], ["In", "4i", 0.3156, 0, 0.6544], ["As", "4i", 0.1001, 0, 0.4051], ["As", "4i", 0.316, 0, 0.908]]}}, "notes_on_the_results": {"notes": ["With a gap as narrow as this crystal's, r²SCAN+rVV10 can put the wrong valley lowest, as it does in Ge.", "Through its 6 As, Ba1 shares edges with 8 Ba and 4 In, and corners with 8 Ba (Ba–As–Ba 142 to 166°) and 2 In. Through its 7 As, Ba2 shares faces with 3 Ba, edges with 7 Ba and 4 In, and corners with 4 Ba and 7 In. Through its 4 As, In shares edges with 6 Ba and 2 In, and corners with 8 Ba and 2 In (In–As–In 106°).", "The crystal lies 33 meV per atom above another structure of this formula, one built by analogy with a form of Ba₃In₂P₄, in space group C2/c. That structure has a formation energy of −1.081 eV per atom and 31.9 Å³ per atom, and is listed with 18 atoms in its primitive cell. On its own mesh of k-points, that structure's gap is 1.2 eV in r²SCAN+rVV10.", "No moments survive from a start with parallel spins.", "The band gap is indirect, from the zone-boundary point k = (0, 0, 0.5) to the zone-boundary point k = (1, 0, 0). The least direct gap lies at the zone-boundary point k = (0, 0, 0.5). Here k is in the reciprocal axes of the conventional cell.", "In r²SCAN+rVV10, a gap as narrow as this crystal's is often half the real one, or less."], "on_the_method": {"known_error": "On compounds with a large volume per atom in our tests, it missed measured formation enthalpies by 0.06 eV per atom and volumes by 1.7% on average. Its competing phases and elements may have used any of our builds. Put on one zero, their energies agreed within 0.13 meV per atom in nine of ten, but about one magnetic run in fifty ended in another state."}}, "run_times": {"relaxation_and_ground_state": ["The learned potential PET-MAD, first guess at the structure, which DFT may not use (9 atoms): 16 s on 4 vCPUs (Intel Xeon).", "r²SCAN+rVV10 single point, 4 runs (9 atoms): from 9 s (48 k-points, light settings) to 26 s (40 k-points, spin-polarised) on 4 vCPUs, summing to 65 s.", "r²SCAN+rVV10 relaxation (9 atoms, 81 k-points, 9 steps): 9 s on 16 vCPUs (AMD EPYC).", "r²SCAN+rVV10 single point with band energies, 2 runs (9 atoms, 81 k-points): 7 s (bands at 41 k-points) and 13 s (bands at 157 k-points) on 16 vCPUs (AMD EPYC).", "r²SCAN+rVV10 single point with band energies (9 atoms, 81 k-points, bands at 10 k-points): 12 s on 4 vCPUs (Intel Xeon).", "Together these used 14 vCPU-minutes."]}}